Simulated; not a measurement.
{"formula": "ScCuAuZn", "space_group": "F-43m", "property": "plasma frequency and Fermi velocity", "method": {"name": "r²SCAN", "program": "The DFT code and BoltzTraP2 26.3.1", "known_error": "In our tests on 28 metals, its plasma frequencies missed the measured ones by 13% in the median and were mostly too high, most of all in the magnets Fe and FeSn, at 1.7 and 2.6 times the measured."}, "notes": ["BoltzTraP2 interpolated the bands from 120 irreducible k-points. The sums over the Fermi surface are at 300 K, without spin–orbit coupling. The plasma frequency is Drude's, unscreened. All electrons are taken to have one mean free path λ, which isn't calculated. Correlations that make electrons heavier are left out."], "structure": {"cell": {"a": 6.347}, "sites": [["Sc", "4a", 0, 0, 0], ["Cu", "4c", 0.25, 0.25, 0.25], ["Au", "4d", 0.75, 0.75, 0.75], ["Zn", "4b", 0.5, 0.5, 0.5]], "relaxed_in": "r²SCAN", "starting_structure": "a calculated one from the Open Quantum Materials Database"}, "values": {"plasma_frequency_eV": 5.97, "rms_fermi_velocity_1e5_m_per_s": 6.61, "resistivity_times_mean_free_path_1e-16_ohm_m2": 9.58}, "ground_state": {"method": "r²SCAN", "program": "dft", "energy_above_hull_meV_per_atom": 72, "magnetic_order": "none"}, "notes_on_the_results": {"notes": ["On their own k-mesh, these sums have 0.50 states per eV and atom at the Fermi level."]}, "run_times": {"this_property": ["r²SCAN single point with band energies, 3 runs (4 atoms, 9×9×9 k-mesh): from 8 s (bands at 56 k-points) to 19 s (bands at 320 k-points) on 4 vCPUs (AMD EPYC), summing to 37 s.", "BoltzTraP2, band interpolation and Boltzmann transport, 2 runs (4 atoms, 4 bands): 13 s (120 irreducible k-points) and 14 s (56 irreducible k-points) on 4 vCPUs (AMD EPYC).", "Together these used 4.3 vCPU-minutes."]}}